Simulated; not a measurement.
{"material": "amorphous Ge₄₀S₃₃Te₂₇", "nominal_atomic_percent": {"Ge": 40.0, "S": 33.0, "Te": 27.0}, "how_its_cells_were_made": "A learned potential (a NEP) cooled 6 melts of about 100 atoms (starting temperature 1200 K) at 0.7 K/ps, under 0.3 GPa, and another, PET-MAD, annealed them. VASP, in r²SCAN+rVV10 without spin, then relaxed each glass's atoms and volume at 0 K. The melts were cooled under a load, which was chosen to bring six trial glasses near their measured densities. So fast a quench leaves more disorder than a real glass has, and the composition may really crystallise or unmix.", "cells": 6, "density": {"method": "The volume that VASP's r²SCAN+rVV10 gave after the learned potential's quench.", "known_error": "It was about 4% under the measured density in 32 chalcogenide glasses and films.", "g_per_cm3": 4.28}, "thermal_conductivity": {"method": "Calculated by the harmonic theory of Allen and Feldman, in r²SCAN+rVV10 without spin, by our plane-wave PAW DFT code. That relaxed each cell's atoms again at its volume, to 0.003 eV/Å, and found its force constants by perturbation theory, at 300 eV and Γ. They were interpolated to 4×4×4 wavevectors, with the long-ranged forces of the Born charges. Those forces are left out in cell 5, where the filled and empty levels at that k-point, which may be a defect's, lie within 0.5 eV, and the levels there are smeared by 0.05 eV. A mode's diffusivity sums its couplings to the others by the heat flux, and we gave that sum's delta function a Gaussian's standard deviation of 0.46 to 0.47 meV, which is four spacings of the lower half of the modes. The modes have Bose–Einstein statistics, and the structure is frozen at every temperature. Anharmonicity, the long free paths of sound waves, any electrons' heat and a film's interfaces are left out.", "known_error": "It usually reads low, and it failed its check on changes. For about 35 chalcogenide glasses and films at room temperature, it gave a median of about 0.75 of the measured value, and 0.6 to 1.15 for eight in ten. Most bulk selenides read about 0.7, as did Ge₂Sb₂Te₅, the best-measured film, while one laboratory's films and two Te-rich glasses mostly read high. It followed the changes among bulk Ge–Ga–Se glasses, but among like tellurides it did worse than assuming none. Other temperatures are unchecked, and many such glasses soften or crystallise below 600 K.", "numerical_tests": "In tests on about ten chalcogenide cells, another k-point moved the value at 300 K by up to 4%, and the recommended 500 eV by about 1% at most. Leaving out the Born charges' forces lowered it by 2 to 6%. VASP's force constants, with our own sum, gave 7% more in one cell. Twice the atoms moved GeSe₂'s by −1 ± 3%.", "at_300_k_w_per_m_k": 0.161, "its_standard_error_over_the_cells": 0.002, "by_cell_at_300_k_w_per_m_k": {"1": 0.157, "2": 0.153, "3": 0.167, "4": 0.168, "5": 0.162, "6": 0.159}, "thermal_diffusivity_at_300_k_mm2_per_s": 0.12, "by_temperature_w_per_m_k": {"100 K": 0.142, "150 K": 0.152, "200 K": 0.157, "250 K": 0.159, "300 K": 0.161, "400 K": 0.162, "500 K": 0.163, "600 K": 0.164}}, "minimum_thermal_conductivity": {"method": "Cahill and Pohl's formula, for comparison, with the speeds of sound from Voigt's averages of VASP's r²SCAN+rVV10 elastic constants. For those a learned potential proposed how the ions follow a strain.", "known_error": "It reads high. For about 35 chalcogenides, the value at 300 K was a median 1.3 times the measured one, and 1.1 to 2.1 for eight in ten. Such cells' Young's moduli average about 14% under the measured ones, so the speeds are probably a little low.", "longitudinal_and_transverse_speeds_km_per_s": [2.69, 1.52], "at_300_k_w_per_m_k": 0.33, "at_high_temperature_w_per_m_k": 0.34}, "thermodynamics": {"method": "Our harmonic sums over the same r²SCAN+rVV10 modes of our DFT code, at constant volume.", "known_error": "They weren't checked against measurements. They leave out anharmonicity, expansion, the glass transition and the configurational entropy.", "heat_capacity_j_per_g_k": {"100 K": 0.216, "150 K": 0.263, "200 K": 0.289, "250 K": 0.304, "300 K": 0.313, "400 K": 0.323, "500 K": 0.327, "600 K": 0.33}, "vibrational_entropy_at_300_k_j_per_k_and_mole_of_atoms": 37.9, "zero_point_energy_mev_per_atom": 31.3}, "vibrations": {"method": "Our sums over the same harmonic r²SCAN+rVV10 modes and Allen–Feldman diffusivities of our DFT code, with the cells pooled. A participation ratio is 1 where all atoms share a mode's energy equally.", "known_error": "They weren't checked against measurements. In four cells of various glasses, VASP's wavenumbers agreed within about 5 cm⁻¹ (root mean square). So small a cell describes the lowest band poorly, and overstates a localised mode's participation ratio.", "columns": ["per cent of the modes", "their mean diffusivity in mm²/s", "per cent of the conductivity at 300 K", "their mean participation ratio at Γ", "per cent of the infrared intensity at Γ, by the Born charges of cells 1, 2, 3, 4 and 6"], "by_wavenumber_per_cm": {"0 to 50": [12.8, 0.335, 38.3, 0.34, 1.1], "50 to 100": [23.4, 0.177, 36.6, 0.41, 4.7], "100 to 150": [17.4, 0.091, 13.7, 0.3, 10.7], "150 to 200": [13.3, 0.05, 5.7, 0.21, 9.0], "200 to 250": [10.0, 0.026, 2.1, 0.11, 9.6], "250 to 300": [4.4, 0.017, 0.6, 0.06, 12.6], "300 to 350": [7.3, 0.022, 1.1, 0.07, 21.3], "350 to 400": [9.4, 0.027, 1.7, 0.09, 26.7], "400 to 450": [2.2, 0.016, 0.2, 0.07, 4.3]}}, "dielectric_response": {"method": "Perturbation theory in r²SCAN+rVV10 by our DFT code, on one shifted k-point, with the ions' part from the harmonic modes at Γ. One soft mode can dominate that part in a cell, so these are medians over cells 1, 2, 3, 4 and 6.", "known_error": "These weren't checked against measurements, and defect levels in a quenched cell's gap can inflate them. In 99 chalcogenide cells the electronic constant was a median 6% above that of a method in VASP, and the static one 9%. In cells 1, 2, 3, 4 and 6, the program warned that the k-points may be too few for this response.", "electronic_dielectric_constant": 9.95, "static_dielectric_constant": 15.8, "mean_born_charges_e": {"Ge": 2.27, "S": -1.94, "Te": -1.08}}, "run_times": ["r²SCAN+rVV10 relaxation, perturbation theory with a field and Allen–Feldman sums in our DFT code, 5 runs (100 atoms): 753 to 851 s each on 16 vCPUs (AMD EPYC).", "r²SCAN+rVV10 relaxation, perturbation theory and Allen–Feldman sums in our DFT code (100 atoms): 799 s on 16 vCPUs (AMD EPYC)."]}